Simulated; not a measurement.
{"material": "amorphous Ge₂₅Ga₁₉Se₄₆Te₁₀", "family": "infrared chalcogenide glasses", "design": {"base": "Se", "second": "Te", "second_percent": 10, "third": "Ge", "third_percent": 25, "fourth": "Ga", "fourth_percent": 19}, "nominal_atomic_percent": {"Ga": 19.0, "Ge": 25.0, "Se": 46.0, "Te": 10.0}, "method": "One cell of this glass, which learned potentials quenched from the melt and DFT then relaxed. One cell's values scatter about the glass's. The melts were cooled under a load, which was chosen to bring six trial glasses near their measured densities. So fast a quench leaves more disorder than a real glass has, and the composition may really crystallise or unmix. VASP then calculated the cells in r²SCAN+rVV10 at one k-point, without spin. A cell counts as relaxed if no force is over 0.15 eV/Å. A learned potential proposes how the ions follow a strain or a field, and directions in which it slides are pinned. That can leave one cell's modulus a fifth too high. The moduli are Voigt's averages, an upper bound. Neighbours are counted within 0.4 Å of the sum of their covalent radii but not across four-membered rings, and their means are over the atoms. The mean bond length averages each kind of bond's median. The formation energy is from the elements' crystals and molecules, whose runs had their own cutoff and k-meshes, with no correction. The electrons' responses are plain r²SCAN's. The spectrum is of independent electrons on a finer mesh, with the empty bands raised by HSE06's shift. Tauc's line is fitted where α is 100,000 to 400,000 per cm. The index is at 1550 nm, from that spectrum alone. The index leaves out the defects' absorption, below the Tauc gap or under 0.25 eV in r²SCAN. A nearly gapless cell's index can be a fifth from the others'.", "check_against_measurements": {"summary": "Against measurements on chalcogenide films and glasses, this method's mean error, and its root-mean-square error in a change, were: density 3% low and 4% (32 cases, and 1 with no value); Young's modulus 14% low and 20% (32 cases); index 7% high and 11% (18 cases); dielectric constant κ 4% high and 24% (8 cases, and 2 with no value); Tauc gap 22% low and 29% (27 cases). Over amorphous materials of all sorts, they were 1% high and 2% for 50 bond lengths, and 1% high and 13% for 53 coordination numbers. Between like materials the Tauc gap did no better than predicting no change. There were too few cases to judge dielectric constant κ. No formation energy or thermal conductivity was compared.", "properties": {"density": {"bar": "met", "least_change_taken_as_resolved": "10%"}, "Young's modulus": {"bar": "missed, with an error in a change of 20%, against a bar of 13% and 44% for predicting no change", "least_change_taken_as_resolved": "22%"}, "refractive index": {"bar": "missed, with an error in a change of 11%, against a bar of 3.5% and 22% for predicting no change", "least_change_taken_as_resolved": "13%"}, "mean bond length": {"bar": "missed, with an error in a change of 2.7% among films, against a bar of 2% and 22% for predicting no change", "least_change_taken_as_resolved": "4%"}, "mean coordination number": {"bar": "missed, with an error in a change of 13% (15% among films), against a bar of 10% and 69% for predicting no change", "least_change_taken_as_resolved": "17%"}}, "failed": {"Tauc gap, between like materials": "an error in a change of 29%, against a bar of 9% and 24% for predicting no change"}}, "atoms_in_the_cell": {"Ga": 18, "Ge": 24, "Se": 44, "Te": 10}, "density_g_per_cm3": 4.807, "youngs_modulus_gpa": 31.291, "mean_coordination": 3.104, "mean_bond_length_angstrom": 2.506, "formation_energy_ev_per_atom": -0.306, "static_dielectric_constant": 13.999, "refractive_index": 3.051, "tauc_gap_ev": 1.108, "bulk_modulus_gpa": 21.995, "shear_modulus_gpa": 12.388, "electronic_dielectric_constant": 8.634, "hse06_gap_between_levels_at_gamma_ev": 1.221, "failures": [], "structure_from_the_learned_potential": {"cubic_cell_side_angstrom": 13.864, "positions_angstrom": {"Ga": [[2.374, 10.579, 1.003], [11.813, 2.385, 8.779], [4.591, 13.656, 13.409], [3.593, 12.987, 3.384], [12.007, 11.384, 0.461], [1.908, 2.615, 12.168], [10.149, 10.617, 3.549], [4.439, 0.653, 9.842], [1.488, 1.43, 1.331], [12.356, 5.182, 5.602], [8.291, 2.028, 13.772], [8.28, 1.76, 9.823], [1.391, 5.586, 2.642], [4.316, 9.021, 7.42], [9.522, 3.336, 3.58], [9.603, 5.38, 8.452], [10.708, 4.13, 11.601], [8.237, 11.819, 13.715]], "Ge": [[13.396, 3.778, 0.052], [8.3, 5.552, 1.012], [10.15, 12.606, 10.461], [7.813, 8.619, 11.867], [12.477, 9.929, 11.013], [11.179, 12.864, 7.121], [4.279, 6.817, 13.533], [3.6, 10.774, 4.483], [4.728, 1.349, 6.219], [10.094, 7.342, 12.575], [2.261, 6.797, 10.548], [7.916, 8.964, 6.075], [13.462, 8.526, 13.232], [12.434, 1.133, 4.516], [10.456, 8.61, 6.572], [11.741, 10.454, 7.732], [6.043, 6.264, 8.176], [7.053, 11.701, 3.421], [5.385, 3.907, 8.448], [2.936, 3.573, 8.262], [13.658, 8.658, 3.48], [6.186, 8.116, 9.851], [9.272, 13.728, 2.731], [5.617, 3.42, 2.138]], "Se": [[3.546, 1.964, 0.065], [6.632, 9.833, 8.086], [3.867, 8.838, 9.787], [1.333, 4.844, 12.803], [11.317, 9.102, 0.554], [4.391, 11.957, 1.263], [1.374, 13.791, 3.106], [12.08, 7.449, 11.152], [4.111, 12.732, 11.336], [8.935, 5.554, 10.758], [0.312, 3.393, 2.331], [6.365, 3.035, 6.494], [9.668, 1.938, 11.789], [4.522, 6.846, 6.467], [6.947, 0.067, 0.334], [4.264, 5.538, 11.527], [10.384, 12.724, 12.937], [11.264, 4.833, 13.84], [6.015, 2.55, 10.382], [13.78, 1.457, 13.222], [10.213, 10.295, 9.758], [7.469, 4.734, 3.328], [2.363, 9.294, 2.999], [6.781, 3.885, 13.706], [2.234, 1.827, 9.888], [6.968, 10.848, 11.984], [12.668, 3.931, 10.328], [11.559, 12.389, 2.668], [8.129, 13.286, 9.451], [11.583, 6.535, 7.553], [10.812, 8.402, 4.178], [2.704, 10.539, 6.626], [13.161, 13.05, 5.814], [5.346, 0.614, 4.072], [4.948, 13.467, 7.783], [8.776, 11.432, 5.374], [1.622, 5.446, 8.519], [9.535, 2.904, 8.081], [11.11, 5.077, 3.605], [8.429, 10.316, 1.762], [10.06, 1.966, 1.536], [2.571, 2.364, 6.233], [7.99, 6.09, 6.854], [13.692, 7.036, 1.533]], "Te": [[0.781, 6.549, 5.055], [6.644, 7.698, 0.324], [2.819, 8.841, 12.987], [0.564, 11.832, 13.453], [12.351, 13.734, 9.584], [0.11, 9.694, 8.826], [3.992, 5.777, 2.124], [13.158, 2.875, 6.571], [5.763, 9.384, 4.072], [9.626, 1.182, 5.085]]}}, "structure_relaxed_by_dft": {"cubic_cell_side_angstrom": 13.885, "positions_angstrom": {"Ga": [[2.316, 10.669, 0.942], [11.832, 2.347, 8.82], [4.582, 13.707, 13.443], [3.561, 13.056, 3.394], [12.061, 11.433, 0.435], [1.906, 2.651, 12.163], [10.196, 10.631, 3.578], [4.437, 0.633, 9.869], [1.494, 1.51, 1.325], [12.347, 5.165, 5.62], [8.281, 2.027, 13.803], [8.268, 1.723, 9.852], [1.387, 5.629, 2.61], [4.375, 8.984, 7.254], [9.488, 3.274, 3.63], [9.672, 5.361, 8.481], [10.702, 4.093, 11.614], [8.231, 11.8, 13.752]], "Ge": [[13.391, 3.835, 0.004], [8.347, 5.522, 1.141], [10.153, 12.597, 10.496], [7.823, 8.628, 11.811], [12.548, 9.94, 11.057], [11.259, 12.819, 7.182], [4.314, 6.89, 13.584], [3.502, 10.837, 4.442], [4.732, 1.353, 6.257], [10.069, 7.315, 12.565], [2.282, 6.945, 10.554], [8.013, 8.869, 6.041], [13.528, 8.513, 13.201], [12.411, 1.072, 4.508], [10.506, 8.608, 6.704], [11.863, 10.428, 7.802], [6.096, 6.238, 8.189], [7.064, 11.724, 3.482], [5.394, 3.902, 8.506], [2.943, 3.625, 8.298], [13.523, 8.67, 3.328], [6.213, 8.159, 9.777], [9.305, 13.701, 2.69], [5.597, 3.412, 2.094]], "Se": [[3.555, 2.019, 0.042], [6.657, 9.837, 7.996], [3.894, 8.853, 9.661], [1.339, 4.888, 12.8], [11.401, 9.151, 0.529], [4.348, 12.013, 1.281], [1.377, 0.086, 3.164], [12.111, 7.431, 11.218], [4.069, 12.759, 11.383], [8.954, 5.575, 10.786], [0.276, 3.449, 2.298], [6.394, 3.003, 6.565], [9.662, 1.903, 11.815], [4.605, 6.743, 6.424], [6.945, 0.053, 0.356], [4.249, 5.628, 11.558], [10.368, 12.727, 12.97], [11.21, 4.827, 13.855], [6.012, 2.518, 10.443], [13.806, 1.49, 13.237], [10.26, 10.276, 9.812], [7.423, 4.663, 3.401], [2.22, 9.402, 2.939], [6.827, 3.937, 13.716], [2.24, 1.844, 9.887], [6.949, 10.837, 12.014], [12.668, 3.941, 10.336], [11.626, 12.4, 2.666], [8.137, 13.262, 9.47], [11.66, 6.527, 7.61], [10.91, 8.448, 4.277], [2.643, 10.457, 6.578], [13.2, 13.019, 5.799], [5.349, 0.639, 4.092], [4.905, 13.462, 7.795], [8.801, 11.416, 5.392], [1.61, 5.48, 8.595], [9.556, 2.873, 8.122], [11.051, 5.049, 3.656], [8.452, 10.325, 1.803], [10.064, 1.973, 1.544], [2.601, 2.403, 6.267], [8.059, 6.051, 6.874], [13.675, 6.971, 1.419]], "Te": [[0.684, 6.604, 5.002], [6.719, 7.68, 0.329], [3.043, 9.013, 12.949], [0.563, 12.009, 13.422], [12.384, 13.727, 9.684], [0.235, 9.709, 8.937], [3.997, 5.851, 2.158], [13.146, 2.843, 6.566], [5.681, 9.463, 4.116], [9.601, 1.078, 5.095]]}}, "run_times": ["melt and quench on a learned NEP in LAMMPS, and an anneal on PET-MAD-S 1.6, 6 runs (96 to 104 atoms): 964 to 1,099 s each on 4 vCPUs (AMD EPYC).", "r²SCAN+rVV10 relaxation in VASP, 6 runs (96 to 104 atoms): 413 to 1,476 s each on 16 vCPUs (AMD EPYC, Intel Xeon).", "r²SCAN response to a field in VASP, 4 runs (96 to 104 atoms): 1,507 to 2,347 s each on 16 vCPUs (AMD EPYC, Intel Xeon).", "r²SCAN+rVV10 force constants in VASP, 4 runs (96 to 104 atoms): 477 to 585 s each on 16 vCPUs (AMD EPYC).", "r²SCAN+rVV10 elastic constants in VASP, 6 runs (96 to 104 atoms): 597 to 1,127 s each on 16 vCPUs (AMD EPYC).", "HSE06 levels in VASP, 4 runs (96 to 104 atoms): 190 to 247 s each on 16 vCPUs (AMD EPYC).", "r²SCAN optical spectrum in VASP, 4 runs (96 to 104 atoms): 285 to 758 s each on 16 vCPUs (AMD EPYC, Intel Xeon)."]}